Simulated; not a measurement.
{"formula": "Sr2Cu2S3", "space_group": "C2/m", "property": "band gap", "method": {"name": "HSE06, without phonons or spin–orbit coupling, but for the values that name the coupling", "program": "dft", "known_error": "In our tests on 80 compounds of Cu or Ag, HSE06 missed the measured gap by 0.35 eV on average, and was usually too narrow."}, "structure": {"cell": {"a": 11.849, "b": 3.948, "c": 7.168, "beta": 120.98}, "sites": [["Sr", "4i", 0.4339, 0, 0.6745], ["Cu", "4i", 0.2213, 0, 0.0891], ["S", "2a", 0, 0, 0], ["S", "4i", 0.1802, 0, 0.7075]], "relaxed_in": "r²SCAN", "starting_structure": "a calculated one from the Alexandria database"}, "values": {"band_gap_eV": 2.39, "gap_type": "direct", "valence_top_at": "Γ", "conduction_bottom_at": "Γ", "least_direct_gap_eV": 2.39, "band_gap_with_spin_orbit_eV": 2.39}, "ground_state": {"method": "r²SCAN", "program": "dft", "energy_above_hull_meV_per_atom": 101, "band_gap_eV": 1.6, "magnetic_order": "none"}, "notes_on_the_results": {"notes": ["Spin–orbit coupling doesn't change the gap in r²SCAN on this structure, and so is taken not to change HSE06's.", "The remaining notes are on the crystal's structure and ground state.", "Another structure of this formula, one from Alexandria in space group C2/m too but 10% larger in volume, lies 36 meV per atom below the crystal."]}, "run_times": {"this_property": ["HSE06 single point with band energies (7 atoms, 72 k-points, bands at 2 k-points): 10 s on 16 vCPUs (Intel Xeon).", "r²SCAN+SOC single point with band energies (7 atoms, 72 k-points, with a search for the band edges over many further k-points): 10 s on 16 vCPUs (Intel Xeon).", "Together these used 5.3 vCPU-minutes.", "Of these, the runs added for a study of the band edges with spin–orbit coupling (methods run: r²SCAN+SOC) used 2.7 vCPU-minutes.", "A calculation may also rest on runs that weren't added for it."]}}